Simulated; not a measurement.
{"formula": "TiRhGe", "space_group": "P-62m", "property": "optical response and colour of a metal", "method": {"name": "r²SCAN", "program": "dft", "known_error": "In our tests on 21 metals, its reflectance near 633 nm missed the measured one by 4 percentage points in the median, but by 19 to 28 in copper, TiN and AuAl₂, and in an earlier test by 38 in VN."}, "notes": ["The spectrum is that of independent particles, without local fields or spin–orbit coupling. The free electrons' damping isn't calculated, but taken as 0.1 eV. The transitions between bands are smeared by 0.1 eV, and their lifetimes, which would smooth peaks and dips, are left out.", "A reflectance is a flat surface's at normal incidence, and the colour is that of its mirror reflection in daylight. They and ε are means over polarisations. The film is free-standing and has that mean ε, and the sunlight is AM1.5G. The sphere is far smaller than the wavelength, and a value for a range is a mean over photon energy. The dip is the lowest clear local minimum from 390 to 750 nm, and its place is only rough.", "The lowest plasmon is taken as the first energy at which ε₁ rises through zero with an ε₂ under 2, or under 5 if that zero is sharp. The strongest peak of energy loss can lie far higher. Over 8 eV ε₁ often grazes zero, so the plasmon can be many eV wide, and another zero could have counted. Its energy hasn't been tested against measurement."], "caution": "The crystal's structure or ground state is in some doubt; see the notes after the results.", "structure": {"cell": {"a": 6.415, "c": 3.805}, "sites": [["Ti", "3f", 0.4274, 0, 0], ["Rh", "3g", 0.7489, 0, 0.5], ["Ge", "1a", 0, 0, 0], ["Ge", "2d", "1/3", "2/3", 0.5]], "relaxed_in": "r²SCAN", "starting_structure": "a calculated one from the Alexandria database"}, "values": {"unscreened_plasma_energy_of_free_electrons_eV": 2.39, "least_unscreened_plasma_energy_over_polarisations_eV": 1.91, "polarisation_of_plasmon_and_onset": "along c", "lowest_plasmon_eV": 18.56, "interband_onset_eV": null, "reflectance_percent": {"450 nm": 54, "550 nm": 50, "633 nm": 52, "650 nm": 53}, "permittivity_at_633_nm": {"ε1": 4.6, "ε2": 23}, "dip_in_reflectance": {"wavelength_nm": 570, "reflectance_percent": 50}, "interband_ε2": {"0.5 eV": 43, "0.75 eV": 34, "1 eV": 33, "1.25 eV": 30, "1.5 eV": 28, "2 eV": 22, "3 eV": 18, "5 eV": 9.2}, "colour_CIELAB": {"L*": 77, "a*": 1, "b*": -4, "C*": 4}, "sunlight_absorbed_by_an_opaque_piece_percent": 45, "daylight_through_a_10_nm_film_percent": 20, "width_of_hyperbolic_range_eV": 0.0, "absorption_of_a_small_sphere_in_water_um2_per_um3": {"400 to 700 nm": 11, "700 to 1350 nm": 4.2}, "mean_interband_ε2_from_800_to_2500_nm": 32}, "ground_state": {"method": "r²SCAN", "program": "dft", "energy_above_hull_meV_per_atom": 22, "magnetic_order": "none"}, "notes_on_the_results": {"notes": ["The free electrons' plasma energy is 2.39 eV (1.9 across c and 3.1 along c). The plasmon is given for light polarised along c, where the crystal conducts best. That polarisation's ε₁ first rises through zero at 0.77 eV, but with an ε₂ of 33 that is too damped to count as a plasmon. The lowest zero that is sharp, or has little loss, is the plasmon at 18.56 eV. By axis, the lowest plasmons are: 7.06 eV (a zero at 0.26 eV is too damped) across c and none under 8 eV (a zero at 0.77 eV is too damped) along c.", "For light polarised along c, the ε₂ of the transitions between bands is already over 1 at 0.3 eV, the lowest energy that is looked at, so no onset is given. A clear window, in which it stays under 1 just above the plasmon, is looked for only where the plasmon lies under 5 eV.", "At 633 nm, depending on the polarisation, it reflects 56% across c and 46% along c, a contrast of 9 points by the unrounded values.", "The absorption of a small sphere of it in water has no strong, clear peak between 0.5 and 5 eV, but rises to 55 μm² per μm³ by 5 eV. The sphere's plasmon needs ε₁ near −3.5 and a small ε₂.", "From 2.55 eV to 3.27 eV, ε₁ is negative for one polarisation and positive for another, and that is the widest of several such stretches. But to count as hyperbolic it has to be larger in size than ε₂ in both, and no such range is 0.05 eV wide. Within that stretch it comes nearest at 2.91 eV, where ε is −4.8 + 19i across c and 6.0 + 23i along c.", "The remaining notes are on the crystal's structure and ground state.", "The crystal lies 22 meV per atom above another structure of this formula, one from the Materials Project in space group Ima2."]}, "run_times": {"this_property": ["r²SCAN single point with independent-particle optics (9 atoms, 588 k-points, 138 bands, k·p interpolation between the k-points): 1.8 min on 4 vCPUs (Intel Xeon)."]}}